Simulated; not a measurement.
{"formula": "Bi4As3Se", "space_group": "Pm", "property": "electric field gradients and quadrupole couplings", "method": {"name": "r²SCAN+rVV10", "program": "dft", "known_error": "In our tests on 74 crystals, 83 quadrupole couplings of various elements lay typically 10% from the measured ones, and within 25% four times in five, though small ones can be far off."}, "notes": ["The gradients are for atoms at rest. Vzz is the tensor's principal value of largest size. A coupling is the size of eQVzz/h, for the isotope's tabulated quadrupole moment Q (Stone, IAEA, INDC(NDS)-0833, 2021, and for Bi arXiv:2503.19488). A site's number counts its element's sites in the structure's order. The gradients are calculated with harder PAW data than usual, which can change the gradients at elements other than Bi by about a tenth.", "Spin–orbit coupling is left out, which can move the gradients at and beside Bi. In our tests it moved some heavy elements' by next to nothing, and Bi's in Bi₂Se₃ by over half."], "caution": "Some of these results are doubtful; see the notes after them.", "values": {"sites": {"Bi1": {"Vzz_1e21_V_per_m2": -12.7, "asymmetry": 0.99, "isotope": "209Bi", "quadrupole_coupling_size_MHz": 129, "highest_NQR_line_MHz": 19.7}, "Bi2": {"Vzz_1e21_V_per_m2": -29.5, "asymmetry": 0.48, "Vzz_axis": "at 14° to its shortest bond (to As)", "isotope": "209Bi", "quadrupole_coupling_size_MHz": 301, "highest_NQR_line_MHz": 49.2}, "Bi3": {"Vzz_1e21_V_per_m2": 11.1, "asymmetry": 0.76, "Vzz_axis": "at 70° to its shortest bond (to As)", "isotope": "209Bi", "quadrupole_coupling_size_MHz": 113, "highest_NQR_line_MHz": 17.9}, "Bi4": {"Vzz_1e21_V_per_m2": 30.2, "asymmetry": 0.19, "Vzz_axis": "towards a neighbouring Se", "isotope": "209Bi", "quadrupole_coupling_size_MHz": 309, "highest_NQR_line_MHz": 51.3}, "As1": {"Vzz_1e21_V_per_m2": -3.72, "asymmetry": 0.89, "isotope": "75As", "quadrupole_coupling_size_MHz": 28.0, "highest_NQR_line_MHz": 15.7}, "As2": {"Vzz_1e21_V_per_m2": -2.63, "asymmetry": 0.9, "isotope": "75As", "quadrupole_coupling_size_MHz": 19.8, "highest_NQR_line_MHz": 11.1}, "As3": {"Vzz_1e21_V_per_m2": 3.13, "asymmetry": 0.01, "isotope": "75As", "quadrupole_coupling_size_MHz": 23.6, "highest_NQR_line_MHz": 11.8}, "Se": {"Vzz_1e21_V_per_m2": 6.28, "asymmetry": 0.29}}}, "structure": {"cell": {"a": 7.433, "b": 4.116, "c": 7.583, "beta": 107.42}, "sites": [["Bi", "1a", 0, 0, 0], ["Bi", "1a", 0.4833, 0, 0.4837], ["Bi", "1b", 0.0049, 0.5, 0.5122], ["Bi", "1b", 0.4978, 0.5, 0.0174], ["As", "1a", 0.2074, 0, 0.7438], ["As", "1a", 0.7057, 0, 0.2431], ["As", "1b", 0.2114, 0.5, 0.2457], ["Se", "1b", 0.7021, 0.5, 0.7435]], "relaxed_in": "r²SCAN+rVV10", "starting_structure": "a calculated one from the Alexandria database"}, "ground_state": {"method": "r²SCAN+rVV10", "program": "dft", "energy_above_hull_meV_per_atom": 58, "magnetic_order": "none"}, "notes_on_the_results": {"notes": ["By Löwdin's projections, Bi1's p orbital along the axis of Vzz holds 0.92 electrons, and the two across it 0.88 each on average; Bi2's p orbital along the axis of Vzz holds 0.92 electrons, and the two across it 0.85 each on average; Bi4's p orbital along the axis of Vzz holds 0.82 electrons, and the two across it 0.91 each on average. These counts move charge from anions to cations, so they compare only between sites with like neighbours, and to about 0.03 electron. In our tests an imbalance of under 0.2 electron followed the gradient poorly.", "At As1, As2, As3 and Se, a coarser mesh of k-points may change the gradient by up to a quarter, or by 0.04 × 10²¹ V/m² where it is small.", "Where the asymmetry is near 1, Vzz's sign and axis say little."]}, "run_times": {"this_property": ["r²SCAN+rVV10 single point with electric field gradients, 2 runs (8 atoms, 800 eV cutoff): 78 s (840 k-points) and 2.6 min (1,760 k-points) on 16 vCPUs (AMD EPYC).", "r²SCAN+rVV10 single point (8 atoms, 384 k-points): 23 s on 16 vCPUs (AMD EPYC).", "Together these used 68 vCPU-minutes."]}}